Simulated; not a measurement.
{"formula": "BiBO3", "space_group": "P2_1/c", "property": "elastic stiffness", "method": {"name": "r²SCAN, from the stresses under strains of about 1% with the atoms relaxed, at 0 K", "program": "dft", "known_error": "In our tests of r²SCAN on semiconductors and insulators without moments, the bulk modulus was typically 6% from the measured one (167 crystals), and the shear modulus 4%, mostly too high (57)."}, "notes": ["The constants are the independent ones, in Voigt's notation, with x along a and y in the plane of a and b.", "The first three moduli are a polycrystal's, as Hill's means of Reuss's and Voigt's bounds, and they give the sound speeds and the Debye temperature. The hydrostatic bulk modulus is a single crystal's, in the limit of zero pressure. The minimum conductivity is Cahill's estimate of what vibrations alone would carry in the same solid fully disordered, at high temperature, and isn't the crystal's.", "An elastically stable crystal can still have unstable vibrations.", "The values leave out spin–orbit coupling.", "The remaining notes are on the crystal's structure and ground state.", "With spin–orbit coupling a gap in r²SCAN is usually too narrow, so it needn't be nearer the real one than the gap without."], "caution": "Some of these results are doubtful; see the notes after them.", "values": {"bulk_modulus_GPa": 62.5, "shear_modulus_GPa": 33.3, "young_modulus_GPa": 84.8, "poisson_ratio": 0.27, "elastically_stable": true, "elastic_constants_GPa": {"C11": 128, "C12": 31.9, "C13": 44.1, "C22": 118, "C23": 52.7, "C33": 73.7, "C44": 66.5, "C55": 28.8, "C66": 33.9, "C15": -10.4, "C25": -8.5, "C35": -2.4, "C46": -24.1}, "density_g_per_cm3": 6.77, "hydrostatic_bulk_modulus_GPa": 60.8, "bulk_modulus_bounds_GPa": [60.8, 64.1], "shear_modulus_bounds_GPa": [28.0, 38.6], "universal_anisotropy_index": 2.0, "bulk_over_shear_modulus": 1.88, "young_moduli_along_x_y_z_GPa": [99.1, 78.6, 42.3], "linear_compressibilities_along_x_y_z_per_TPa": [4.22, 3.82, 8.42], "longitudinal_sound_speed_km_per_s": 3.97, "transverse_sound_speed_km_per_s": 2.22, "mean_sound_speed_km_per_s": 2.47, "debye_temperature_K": 311, "minimum_lattice_thermal_conductivity_W_per_m_K": 0.84}, "structure": {"cell": {"a": 6.616, "b": 5.052, "c": 8.321, "beta": 109.25}, "sites": [["Bi", "4e", 0.2414, 0.2395, 0.1237], ["B", "4e", 0.2895, 0.7472, 0.8878], ["O", "4e", 0.1651, 0.6229, 0.4663], ["O", "4e", 0.2614, 0.0223, 0.363], ["O", "4e", 0.4296, 0.615, 0.3281]], "relaxed_in": "r²SCAN", "starting_structure": "a measured one from the Crystallography Open Database"}, "ground_state": {"method": "r²SCAN", "program": "dft", "energy_above_hull_meV_per_atom": 0, "magnetic_order": "none"}, "notes_on_the_results": {"notes": ["The crystal is so anisotropic that its polycrystal's shear modulus, and what follows from that, is only a rough guide.", "The remaining notes are on the crystal's structure and ground state.", "Without spin–orbit coupling, a wide gap in r²SCAN of an oxide of Bi is typically within about 10% of the measured edge of absorption."]}, "run_times": {"this_property": ["r²SCAN relaxation in a fixed cell for the elastic constants, 9 runs (20 atoms, 72 k-points): from 8 s (1 step) to 32 s (8 steps) on 16 vCPUs (AMD EPYC), summing to 3.1 min."]}}